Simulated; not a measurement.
{"series": "On fluorinated β-Ga₂O₃(010), with 11.6 F per nm², ZnL₂ hands one L to one Ga atom, and leaves with one of the surface's halogen atoms", "what_changes": "the ligand L", "about": "These values are gathered from the members' own records, and the series may have further members that aren't given here. A pair of members is compared in the methods that have both. The methods disagree on it if two put it in opposite orders, each by more than any stated margin, and it's otherwise too close to tell if one is within that margin. Signs are counted likewise. A percentage is null where the mean size is within the margin. Agreement between methods doesn't show that they're right.", "quantities": [{"quantity": "the reaction energy, in eV", "methods_and_checks": ["A model of a step in thermal atomic layer etching. Materials and reagents are varied systematically, so this pair needn't be a known or workable etch. A star marks what is bound to the surface. Each gas is the one written molecule, though some would condense or form dimers, as those of Al and Ga do strongly. Plane-wave PAW DFT on slabs in the DFT code, with no zero-point terms. A learned potential proposed the structures, r²SCAN+rVV10 converged them, and any other method is a single point on those. This sort missed our check against the temperatures at which chlorosilanes begin to exchange Cl for F on fluoride powders, which tests only an order. Over 14 cases, the path's highest point over the free reagent in r²SCAN+rVV10 put 16 of 22 like pairs (73%) in the measured order, where the mark was 75% and chance gives 50%. No other reagent or sort of surface was tested. Si(CH₃)₄, which doesn't react, lay above SiCl₄ on 5 of the 5 fluorides that have both values, where the mark was 5 of 6. No single step's measured barrier was found. RPBE has no dispersion term, so can put a state that dispersion binds, as it does a large adsorbed molecule, far too high. The methods' agreement is therefore also counted without it. A search with twice the effort and another seed led DFT to a highest saddle or a product over 0.1 eV lower in 8 of 28 repeated cases (by up to 1.19 eV), and to another sort of outcome in 3. On bare oxides alone, it found a lower one in 4 of 7. "], "members": [{"member": "CH₃", "note": "F* + Zn(CH₃)₂ → CH₃* + ZnF(CH₃). It's on the prepared surface, which can rebuild to a lower form. The surface after is in the lowest form that was found with the ligand on that atom, and not the path's own. In that form, 3 of the surface's own F have gone to new sites, and that state's energy includes this, on which the methods can differ much. Its own record lists a doubt.", "r²SCAN+rVV10": -0.12, "rev-vdW-DF2": -0.37, "RPBE": -0.55, "HSE06-D3(BJ)": -0.38, "ωB97M-V": -0.11}, {"member": "C₂H₅", "note": "F* + Zn(C₂H₅)₂ → C₂H₅* + ZnF(C₂H₅). It's on the prepared surface, which can rebuild to a lower form. The gap all but closes on the way. The surface after is in the lowest form that was found with the ligand on that atom, and not the path's own. In that form, 2 of the surface's own F have gone to new sites, and that state's energy includes this, on which the methods can differ much. Its own record lists a doubt.", "r²SCAN+rVV10": -0.28, "rev-vdW-DF2": -0.53, "RPBE": -0.6, "HSE06-D3(BJ)": -0.53, "ωB97M-V": -0.26}, {"member": "acac", "note": "F* + Zn(acac)₂ → acac* + ZnF(acac). acac is acetylacetonate. It's on the prepared surface, which can rebuild to a lower form. The surface after is in the lowest form that was found with the ligand on that atom, and not the path's own. ", "r²SCAN+rVV10": -0.5, "rev-vdW-DF2": -0.46, "RPBE": 0.15, "HSE06-D3(BJ)": -0.54, "ωB97M-V": -0.54}], "agreement": {"margin": 0.03, "all methods but RPBE": {"on_each_member's_sign": {"agree": 3, "disagree": 0}, "on_each_pair's_order": {"agree": 2, "disagree": 1}}, "all methods": {"on_each_member's_sign": {"agree": 2, "disagree": 1}, "on_each_pair's_order": {"agree": 1, "disagree": 2}}, "rev-vdW-DF2 against r²SCAN+rVV10": {"on_each_member's_sign": {"agree": 3, "disagree": 0}, "on_each_pair's_order": {"agree": 2, "disagree": 1}, "mean_difference": -0.153, "mean_absolute_difference_as_percent_of_the_mean_size": 60.0, "mean_absolute_difference_in_changes_between_members_as_percent_of_their_mean_size": 76.3}, "HSE06-D3(BJ) against r²SCAN+rVV10": {"on_each_member's_sign": {"agree": 3, "disagree": 0}, "on_each_pair's_order": {"agree": 2, "disagree": 0, "too_close_to_tell": 1}, "mean_difference": -0.183, "mean_absolute_difference_as_percent_of_the_mean_size": 61.1, "mean_absolute_difference_in_changes_between_members_as_percent_of_their_mean_size": 57.9}, "ωB97M-V against r²SCAN+rVV10": {"on_each_member's_sign": {"agree": 3, "disagree": 0}, "on_each_pair's_order": {"agree": 3, "disagree": 0}, "mean_difference": -0.00333, "mean_absolute_difference_as_percent_of_the_mean_size": 7.8, "mean_absolute_difference_in_changes_between_members_as_percent_of_their_mean_size": 15.8}, "RPBE against r²SCAN+rVV10": {"on_each_member's_sign": {"agree": 2, "disagree": 1}, "on_each_pair's_order": {"agree": 1, "disagree": 2}, "mean_difference": -0.0333, "mean_absolute_difference_as_percent_of_the_mean_size": 155.6, "mean_absolute_difference_in_changes_between_members_as_percent_of_their_mean_size": 284.2}}}]}